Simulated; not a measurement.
{"formula": "NaY2US6", "space_group": "R3", "property": "band gap", "method": {"name": "HSE06, without phonons or spin–orbit coupling", "program": "dft", "known_error": "We have no test on such magnets, and in our tests on four magnetic dioxides of actinides HSE06 missed the measured gap by 0.3 eV on average."}, "notes": ["The least direct gap is taken within one spin.", "HSE06's band edges were sought on its k-mesh, at points where the ground state's bands lie at or near their edges, and where its own levels pointed to a narrower gap. So a place that symmetry doesn't fix is usually taken from those bands, and is only rough.", "Spin–orbit coupling, which is left out, splits a partly filled f shell, and may change this gap markedly.", "Coordinates of k are in the reciprocal axes of the conventional cell.", "The remaining notes are on the crystal's structure and ground state.", "A partly filled 5f shell has several states in r²SCAN, and a calculation can end in one that is up to 0.1 eV per atom above the lowest, with another gap and another ranking of the magnetic orders.", "The ground state's moments on uranium are the spins alone, without the orbital moments that spin–orbit coupling brings. The real moments on uranium, and their order, may be quite different, or they may vanish.", "r²SCAN puts the filled 5f levels of uranium too high and the empty ones too low, so the real gap may be much wider than r²SCAN's.", "r²SCAN+rVV10 can choose the wrong magnetic order, or give one to a crystal that really has none."], "caution": "The crystal's structure or ground state is in some doubt; see the notes after the results.", "structure": {"cell": {"a": 6.87, "c": 18.435}, "sites": [["Na", "3a", 0, 0, 0], ["Y", "3a", 0, 0, 0.2031], ["Y", "3a", 0, 0, 0.7145], ["U", "3a", 0, 0, 0.517], ["S", "9b", 0.008, 0.3602, 0.7773], ["S", "9b", 0.0538, 0.6888, 0.2753]], "relaxed_in": "r²SCAN+rVV10", "starting_structure": "a calculated one from the Alexandria database"}, "values": {"band_gap_eV": 2.83, "gap_type": "indirect, but nearly direct", "valence_top_at": "near k = (0.33, 0.33, 0)", "conduction_bottom_at": "near k = (0.17, 0.22, 1.44)", "least_direct_gap_eV": 2.86, "least_direct_gap_at": "zone-boundary point k = (0, 0.5, 1)", "band_gap_with_spin_orbit_eV": null}, "ground_state": {"method": "r²SCAN+rVV10", "program": "dft", "energy_above_hull_meV_per_atom": 64, "band_gap_eV": 1.4, "band_gap_with_spin_orbit_eV": 1.18, "magnetic_order": "ferromagnetic", "kind_of_order_is_decided_in_this_method": false}, "notes_on_the_results": {"notes": ["At their nearest, the two edges' k-points lie 0.30 Å⁻¹ apart.", "Both edges belong to the majority spin.", "HSE06 with spin–orbit coupling isn't set up here for magnets. The change that the coupling makes in r²SCAN+rVV10 would leave a gap of 2.61 eV, but what it does to this partly filled shell there needn't hold in HSE06.", "The remaining notes are on the crystal's structure and ground state.", "The magnetic order is undecided, since the lowest states are too close to rank with confidence."]}, "run_times": {"this_property": ["HSE06 single point with band energies, 2 runs (10 atoms, 3×3×3 k-mesh, bands at 4 k-points, spin-polarised): 77 s to 2.6 min each on 16 vCPUs (Intel Xeon).", "PBEsol+U single point, 2 runs (10 atoms, 16 k-points, spin-polarised): 12 to 15 s each on 4 vCPUs (Intel Xeon).", "PBEsol+U search for the lowest filling of the orbitals (10 atoms, 16 k-points, spin-polarised, light settings): 2.2 min on 4 vCPUs (Intel Xeon).", "Together these used 74 vCPU-minutes."]}}